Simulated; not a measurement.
{"formula": "RbCuPuCl5", "space_group": "C2/c", "property": "band gap", "method": {"name": "HSE06, without phonons or spin–orbit coupling", "program": "dft", "known_error": "We have no test on such magnets, and in our tests on four magnetic dioxides of actinides HSE06 missed the measured gap by 0.3 eV on average."}, "notes": ["The least direct gap is taken within one spin.", "Spin–orbit coupling, which is left out, splits a partly filled f shell, and may change this gap markedly.", "Coordinates of k are in the reciprocal axes of the conventional cell.", "The remaining notes are on the crystal's structure and ground state.", "r²SCAN binds monovalent Cu in halides too weakly against divalent Cu and the metal, by 0.3 to 0.5 eV for each Cu atom in our tests against measurement. So it makes the real CuCl, CuBr and CuI unstable, and halides with less Cu too stable.", "A partly filled 5f shell has several states in r²SCAN, and a calculation can end in one that is up to 0.1 eV per atom above the lowest, with another gap and another ranking of the magnetic orders.", "r²SCAN puts the filled 5f levels of plutonium too high and the empty ones too low, so the real gap may be much wider than r²SCAN's, as it was by 1.5 to 2 eV in our tests of three dioxides.", "r²SCAN+rVV10 can choose the wrong magnetic order, or give one to a crystal that really has none."], "caution": "The crystal's structure or ground state is in some doubt; see the notes after the results.", "values": {"band_gap_eV": 2.85, "gap_type": "indirect", "valence_top_at": "Γ", "conduction_bottom_at": "zone-boundary point k = (0, 1, 0)", "least_direct_gap_eV": 2.89, "least_direct_gap_at": "zone-boundary point k = (0.5, 0.5, 0)", "band_gap_with_spin_orbit_eV": null}, "structure": {"cell": {"a": 8.698, "b": 11.769, "c": 9.882, "beta": 111.28}, "sites": [["Rb", "4e", 0, 0.3632, 0.25], ["Cu", "4e", 0, 0.6913, 0.25], ["Pu", "4a", 0, 0, 0], ["Cl", "4e", 0, 0.0951, 0.25], ["Cl", "8f", 0.1171, 0.2067, 0.6145], ["Cl", "8f", 0.1879, 0.4188, 0.9344]], "relaxed_in": "r²SCAN+rVV10", "starting_structure": "a calculated one from the Alexandria database"}, "ground_state": {"method": "r²SCAN+rVV10", "program": "dft", "energy_above_hull_meV_per_atom": 75, "band_gap_eV": 0.9, "band_gap_with_spin_orbit_eV": 0.84, "magnetic_order": "ferromagnetic", "kind_of_order_is_decided_in_this_method": false}, "notes_on_the_results": {"notes": ["Both edges belong to the majority spin.", "HSE06 with spin–orbit coupling isn't set up here for magnets. The change that the coupling makes in r²SCAN+rVV10 would leave a gap of 2.79 eV, but what it does to this partly filled shell there needn't hold in HSE06.", "The remaining notes are on the crystal's structure and ground state.", "The ground state's moments on plutonium are the spins alone, without the orbital moments that spin–orbit coupling brings. The real moments on plutonium, and their order, may be quite different, or they may vanish.", "The magnetic order is undecided, since the lowest states are too close to rank with confidence.", "The gap depends on the order: in r²SCAN+rVV10 and on the same k-points, another state, with opposed spins and no net moment, has a gap that is 0.06 eV wider."]}, "run_times": {"this_property": ["HSE06 single point with band energies, 2 runs (16 atoms, 18 k-points, bands at 4 k-points, spin-polarised): 9.9 to 14 min each on 16 vCPUs (Intel Xeon).", "PBEsol+U single point, 2 runs (16 atoms, 9 k-points, spin-polarised): 18 to 64 s each on 4 vCPUs (Intel Xeon).", "PBEsol+U search for the lowest filling of the orbitals (16 atoms, 9 k-points, spin-polarised, light settings): 76 s on 4 vCPUs (Intel Xeon).", "Together these used 6.5 vCPU-hours."]}}